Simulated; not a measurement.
{"formula": "LiNbAs2O7", "space_group": "P1", "property": "point defect", "of": {"defect": "S on O's site", "site": ["O", "1a", 0.9639, 0.0148, 0.636]}, "method": {"name": "r²SCAN supercell at one k-point, searched from several starting structures in PBEsol, corrected for its size, and set against HSE06's band edges", "program": "VASP 6.6.1, with our DFT code for the band edges and the permittivity, and pydefect 0.10.1 for the correction"}, "notes": ["An electron that might trap itself beside it wasn't sought. Only the nearest neighbours are listed, so longer bonds may be left out.", "The remaining notes are on the crystal's structure and ground state.", "In a wide-gap oxide of Ti, V, Nb, Ta, Mo or W, the gap in r²SCAN is typically 0 to 15% below the measured edge of absorption, by our tests."], "caution": "Some of these results are doubtful; see the notes after them.", "values": {"stable_charges": null, "transition_levels": null, "formation_energy_with_fermi_level_at_valence_band_top_eV": null, "formation_energy_with_fermi_level_in_mid_gap_eV": null}, "structure": {"cell": {"a": 5.055, "b": 5.184, "c": 6.157, "alpha": 109.6, "beta": 100.72, "gamma": 98.46}, "sites": [["Li", "1a", 0, 0, 0], ["Nb", "1a", 0.6222, 0.1454, 0.419], ["As", "1a", 0.1133, 0.7412, 0.5537], ["As", "1a", 0.466, 0.5383, 0.96], ["O", "1a", 0.2137, 0.705, 0.8228], ["O", "1a", 0.3211, 0.1767, 0.2532], ["O", "1a", 0.3975, 0.8043, 0.4601], ["O", "1a", 0.6309, 0.4143, 0.732], ["O", "1a", 0.7106, 0.8586, 0.133], ["O", "1a", 0.8906, 0.4387, 0.3637], ["O", "1a", 0.9639, 0.0148, 0.636]], "relaxed_in": "r²SCAN", "starting_structure": "a calculated one from the Alexandria database"}, "ground_state": {"method": "r²SCAN", "program": "our DFT code", "energy_above_hull_meV_per_atom": 50, "magnetic_order": "none"}, "notes_on_the_results": {"notes": ["Charges from +4 to −2 were calculated, in a supercell of 66 atoms whose images lie 10.1 Å apart. There, at one mean-value k-point, away from Γ, VASP relaxed 25 defect structures with PBEsol, and then, with r²SCAN, the best at each charge that the defect held. A relaxation stops, often at its first step in the second functional, once it is predicted to gain under 4 meV more in the first or 8 meV in the second, and that gain is counted. One that runs out of steps may have up to 50 meV left. The size correction (after Kumagai and Oba) uses a static permittivity of 9.3 to 15.9 by axis. Of three sites it is on the one that is lowest at a charge of 0, by 0.48 and 0.67 eV in PBEsol. Its other charges were started only there, and on another site its levels may differ. Of the seven sites that O has, only three were calculated.", "The band edges are HSE06's, by our DFT code, 4.3 eV apart. Aligned by the mean electrostatic potential, HSE06's valence-band top lies 0.52 eV below r²SCAN's, and its conduction-band bottom 0.46 eV above r²SCAN's, whose gap is 3.31 eV with the supercell's settings. Unless it is said below, a deep level stays put while those edges move, so its depth changes by that edge's shift.", "The defect's levels aren't settled, since at a charge of +4 and +3 the whole cell rearranged. Started from the same rearrangement, the perfect supercell gains nothing that matters in PBEsol, so the rearrangement is the defect's own, and reaches too far for this cell.", "The study goes on without counting those runs of the defect, so none of the numbers below is settled. That leaves no calculated state at a charge of +4 and +3, though one there may be stable. It may lie far lower, so any formation energy below may be far too high, and any charge beyond those that were calculated is a guess. As the Fermi level rises through the gap, the defect's charge goes from +2 to 0, then −2. (+2/0) lies 1.71 eV above the valence-band top and 2.58 eV below the conduction-band bottom. It takes more than one electron at once (negative U), and there the charge +1 lies 0.55 eV higher with its hole self-trapped (and its self-interaction taken out). (0/−2) lies 3.03 eV above the valence-band top and 1.26 eV below the conduction-band bottom. It takes more than one electron at once (negative U), and there the charge −1 lies 0.77 eV higher.", "At a charge of 0, it has 1 As at 2.10 Å and 1 Li at 2.42 Å, where O had 1 As at 1.68 Å and 1 Li at 2.24 Å, and lies 0.4 Å off the site. At a charge of +2, it has 1 As at 2.12 Å and 1 Li at 2.46 Å, where O had 1 As at 1.68 Å and 1 Li at 2.24 Å, and lies 0.4 Å off the site, and 3 O atoms have moved 1.2 to 1.4 Å off their sites. At a charge of −2, it has 1 As at 2.11 Å and 1 Li at 2.52 Å, where O had 1 As at 1.68 Å and 1 Li at 2.24 Å, and lies 0.4 Å off the site, and 2 O atoms have moved 0.9 to 1.1 Å off their sites.", "Formation energy, not settled: 3.01 eV with the Fermi level in mid-gap (−0.42 eV at the valence-band top and 0.49 eV at the conduction-band bottom), under the conditions of growth that favour the defect most, with chemical potentials, counted from the elements at 0 K, of −1.89 eV for S and −1.45 eV for O, in equilibrium with solid As₂O₃ from the Materials Project, solid Li₃AsO₄ from the Materials Project, solid NbO(AsO₄) from OQMD, solid Nb₉O₂₁(AsO₄) from the Materials Project and solid Li₂SO₄ from the Materials Project. Where the energy is below zero, the defect would form until it had moved the Fermi level. These energies put the crystal 50 meV per atom above its competing phases of other formulas, so it is taken as level with them, which narrows the chemical potentials' range or fixes them.", "At a charge of +4, +3, +2, +1 and −2 at least one starting structure didn't settle, or rearranged the whole cell, and is left out.", "These further numbers aren't settled. States at a charge of +4 and +3 aren't counted, since the whole cell rearranged. If they are counted, then by r²SCAN's own states, at +4, +3, +2, +1, 0, −1 and −2, without the trapped one, (+4/+2) lies 0.91 eV above the valence-band top, and the uncounted state at a charge of +3 misses being stable by 0.68 eV. The distortion that traps the hole costs 0.91 eV, so that its light would peak at 2.22 eV."], "on_the_method": {"known_error": "This sort of defect wasn't checked systematically, but donors' levels deeper than 0.1 eV were 0.4 eV from measured ones on average, and anion vacancies' 0.6 eV; formation energies were 0.5 eV off for Schottky and Frenkel pairs, nearly all in halides, and a like calculation of neutral oxygen vacancies was 0.8 eV off."}}, "run_times": {"this_property": ["Our DFT code, r²SCAN single point (11 atoms, 80 k-points): 26 s on 4 vCPUs (Intel Xeon).", "Our DFT code, HSE06 single point with band energies (11 atoms, 45 k-points, bands at 3 k-points): 55 s on 16 vCPUs (Intel Xeon).", "Our DFT code, r²SCAN single point with band energies (11 atoms, 140 k-points, bands at 4 k-points): 39 s on 4 vCPUs (Intel Xeon).", "Our DFT code, r²SCAN DFPT Γ-point phonons, permittivity and Born charges with their ground state (11 atoms, 80 k-points, further k-points of its own for the field's response): 47 s on 16 vCPUs (Intel Xeon).", "pydefect, finite-size charge corrections, 36 runs: 2 to 7 s each on 4 vCPUs (AMD EPYC), summing to 1.8 min.", "Its runs, timed or not, include those on the perfect crystal, and any on an element, but not those behind its hull of competing phases."]}}